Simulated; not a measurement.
{"material": "AlN with Zn on 8.33% of the cation sites and Zr on 8.33% of the cation sites, as a (0001) film at +3% biaxial strain", "series": ["AlN with 4 X on cation sites and 4 Zr on cation sites, in a cell of 48 formula units, as a film at +3% strain: the element X changes", "AlN with 4 Zn on cation sites and 4 X on cation sites, in a cell of 48 formula units, as a film at +3% strain: the element X changes", "AlN with 4 Zn on cation sites and 4 Zr on cation sites, in a cell of 48 formula units, as a film: the strain changes", "AlN with n Zn on cation sites and n Zr on cation sites, in a cell of 48 formula units, as a film at +3% strain: the number n changes"], "method": "Plane-wave PAW DFT in our DFT code, with static nuclei, in a neutral periodic cell of 48 formula units, Al40Zn4Zr4N48. Structures were searched with the learned potential PET-MAD, which also proposed the steps, and relaxed on r²SCAN+rVV10's forces at the k-point (¼, ¼, ¼). Values in r²SCAN, PBEsol and LDA are each relaxed again in that functional, on its own lattice, and HSE06's are single points on the r²SCAN+rVV10 structures. Energies, gaps and charges are taken on four k-points that include Γ, after a search for lower electronic states, which also tries spin in the main method, and in the others if the gap is narrow. A gap is between the last filled and the first empty level there, a defect's included. The smooth cutoff is centred at 570 eV, or 510 eV in HSE06. The film is a bulk cell with no surfaces, whose plane is held at this strain from the same composition's stress-free wurtzite phase (positive is tensile). Its height is free. The cations are in one fixed quasi-random arrangement. Coordinations are Hoppe's effective ones, with their weighted bond lengths. The dopants' and vacancies' sites aren't searched again in the reversed state, so it can differ in energy. Uniform reversal is a climbing elastic band on which the columns of atoms along c are held in step. The atoms are otherwise free. A barrier is its top over the starting state. That top wasn't tested for a second unstable direction, so a lower way may lie beside it. The polarisation is half the charge that a reversal moves along c, by Berry phases. Those phases, and the images' and the reversed state's energies, are at (¼, ¼, ¼). The steepest slope is the field along c at which the band's own path would run downhill throughout. Nothing is relaxed in a field, so it only estimates the intrinsic coercive field. Real films switch by nuclei and moving walls, at lower fields. The free path holds no atoms, and its barrier depends on the cell's size. It was searched with PET-MAD, on which its way between the saddles rests. The other methods have only the saddle that is highest in the main one.", "known_errors": ["The checks against measurements give mean differences, for r²SCAN+rVV10 unless another method is named. Our marks were set beforehand. A value's is in brackets, and changes between compositions or stresses have to be within 50% of their size, with 80% going the right way.", "The polarisation, against the remanent one of AlScN, AlBN, AlYN, AlGdN, GaScN and ZnMgO films: 7% off on 15 values (mark 10%); the changes are 37% off; 6 of 6 go the right way. This met our marks.", "The steepest slope of a uniform reversal's energy against its polarisation, in stress-free cells, against alloy films' coercive fields: 4.0 times as large on 9 values (mark 50%). This missed our marks. In clamped AlScN it's 6 times. Films switch by nuclei and moving walls.", "That slope's relative changes, against those of coercive fields: the changes are 39% off; 12 of 14 go the right way. This met our marks.", "Barriers have no measured values. Other dopants weren't checked, nor the effects of vacancies.", "VASP's r²SCAN+rVV10 differs by 1% on 6 barriers (of 228 meV per formula unit on average).", "In undoped crystals, on 24 barriers (of 409 meV per formula unit on average), the differences from the RPA are 3% for r²SCAN+rVV10, 4% for r²SCAN, 8% for PBEsol, 4% for LDA and 2% for HSE06.", "The free path is searched twice, the second time harder, and the lower sound one is kept. ", "Our DFT code warns that the Berry phases' mesh is coarse, but 2×2×4 k-points changed 7 polarisations by 0.2% at most.", "Another quasi-random arrangement of the dopants changed 12 uniform barriers by 4% on average, and 19 meV per formula unit at most."], "starting_state": {"r²SCAN+rVV10": {"a_A": 3.26, "c_A": 4.894, "c_over_a": 1.501, "mean_u": 0.396, "least_and_most_buckling_of_a_column_A": [0.27, 0.58], "volume_per_cation_site_A3": 22.51, "by_element": {"Al": {"coordination": 4.0, "bond_A": 1.921, "bader_charge_e": 2.49}, "Zn": {"coordination": 4.0, "bond_A": 2.071, "bader_charge_e": 1.09}, "Zr": {"coordination": 4.1, "bond_A": 2.084, "bader_charge_e": 2.31}, "N": {"coordination": 3.9, "bond_A": 1.94, "bader_charge_e": -2.36}}, "mean_stress_in_the_plane_GPa": 11.1}, "gap_eV": {"r²SCAN+rVV10": 2.61, "HSE06": 3.43}}, "uniform_reversal": {"by the layered hexagonal structure": {"motion": "Each buckled layer flattens, and buckles the other way.", "barrier_meV_per_formula_unit": {"r²SCAN+rVV10": 172.6, "r²SCAN": 180.4, "PBEsol": 142.5, "LDA": 142.2, "HSE06": 171.6}, "polarisation_uC_per_cm2": {"r²SCAN+rVV10": 109.7, "r²SCAN": 110.0, "PBEsol": 107.6, "LDA": 108.8}, "steepest_slope_as_a_field_there_and_back_MV_per_cm": {"r²SCAN+rVV10": [18.4, 18.9], "r²SCAN": [19.2, 19.6], "PBEsol": [15.5, 16.0], "LDA": [15.8, 16.3]}, "reversed_state's_energy_meV_per_formula_unit": {"r²SCAN+rVV10": -2.3, "r²SCAN": -2.0, "PBEsol": -2.5, "LDA": -3.0}, "r²SCAN+rVV10": {"anions'_mean_travel_against_the_cations_A": 1.011, "effective_charge_of_an_anion_over_that_travel_e": -3.05, "images": {"charge_switched_uC_per_cm2": [0.0, 8.2, 19.5, 34.7, 54.5, 79.7, 110.2, 139.4, 164.5, 184.5, 199.9, 211.3, 219.4], "energy_meV_per_formula_unit": [0.0, 9.8, 37.1, 75.9, 118.7, 156.2, 172.6, 157.2, 120.1, 76.2, 35.9, 7.9, -2.3], "largest_force_left_eV_per_A": 0.04}}, "top": {"r²SCAN+rVV10": {"a_A": 3.26, "c_A": 4.38, "c_over_a": 1.344, "mean_u": 0.4997, "least_and_most_buckling_of_a_column_A": [0.0, 0.04], "volume_per_cation_site_A3": 20.15, "by_element": {"Al": {"coordination": 4.0, "bond_A": 1.902, "bader_charge_e": 2.52}, "Zn": {"coordination": 4.2, "bond_A": 2.027, "bader_charge_e": 1.14}, "Zr": {"coordination": 4.5, "bond_A": 2.06, "bader_charge_e": 2.31}, "N": {"coordination": 4.0, "bond_A": 1.919, "bader_charge_e": -2.39}}, "mean_stress_in_the_plane_GPa": -10.6}, "gap_eV": {"r²SCAN+rVV10": 2.25, "HSE06": 3.0}}}}, "lowest_free_path_found": {"search": "PET-MAD relaxed 10 paths, towards 1 reversed state. The one that was kept, by its r²SCAN+rVV10 top, began as the route by the layered hexagonal structure, taken as a moving front. It has 16 high summits in PET-MAD, of which r²SCAN+rVV10 refined 1.", "barrier_meV_per_formula_unit": {"r²SCAN+rVV10": 67.5, "r²SCAN": 66.1, "PBEsol": 62.9, "LDA": 64.5, "HSE06": 65.8}, "r²SCAN+rVV10": {"barrier_eV_per_cell": 3.24, "barrier_over_the_lowest_uniform_one": 0.39, "columns_at_the_top": {"under a fifth of the way": 8, "on their way": 1, "over four fifths of the way": 15}}, "top": {"r²SCAN+rVV10": {"a_A": 3.26, "c_A": 4.887, "c_over_a": 1.499, "mean_u": 0.5342, "least_and_most_buckling_of_a_column_A": [-0.56, 0.56], "volume_per_cation_site_A3": 22.48, "by_element": {"Al": {"coordination": 3.9, "bond_A": 1.912, "bader_charge_e": 2.5}, "Zn": {"coordination": 3.9, "bond_A": 2.06, "bader_charge_e": 1.09}, "Zr": {"coordination": 4.2, "bond_A": 2.093, "bader_charge_e": 2.33}, "N": {"coordination": 3.9, "bond_A": 1.932, "bader_charge_e": -2.37}}, "mean_stress_in_the_plane_GPa": 8.5}, "gap_eV": {"r²SCAN+rVV10": 2.52, "HSE06": 3.34}}}, "changes": {"from": "AlN with Zn on 8.33% of the cation sites and Zr on 8.33% of the cation sites, as a (0001) film at 0% biaxial strain", "the barrier to uniform reversal by the layered hexagonal structure, in meV per formula unit": {"r²SCAN+rVV10": -185.4, "r²SCAN": -181.9, "PBEsol": -179.1, "LDA": -186.9, "HSE06": -182.0, "methods_agree_on_the_sign": "yes"}, "the barrier on the lowest free path found, in meV per formula unit": {"r²SCAN+rVV10": -19.7, "r²SCAN": -17.4, "PBEsol": -22.8, "LDA": -24.3, "HSE06": -18.4, "methods_agree_on_the_sign": "yes"}, "the polarisation that reverses by the layered hexagonal structure, in μC/cm²": {"r²SCAN+rVV10": -15.5, "r²SCAN": -15.0, "PBEsol": -16.4, "LDA": -17.0, "methods_agree_on_the_sign": "yes"}}, "r²SCAN+rVV10_structure_at_the_top_by_the_layered_hexagonal_structure": {"cell_A": [[9.779, 0.0, 0.0], [0.0, 11.292, 0.0], [0.0, 0.0, 8.759]], "fractional_positions": {"Al": "0.0019 0.9993 0.9721; 0.1660 0.2454 0.9739; 0.0007 0.1625 0.2226; 0.1658 0.4111 0.2128; 0.9965 0.9996 0.4756; 0.1613 0.2461 0.4742; 0.0006 0.1644 0.7252; 0.1611 0.4091 0.7374; 0.0024 0.5032 0.9629; 0.1642 0.7566 0.9535; 0.0034 0.6723 0.2231; 0.1658 0.9248 0.2292; 0.9998 0.5021 0.4866; 0.1624 0.7565 0.4926; 0.9998 0.6675 0.7248; 0.1663 0.9241 0.7183; 0.3309 0.0022 0.9725; 0.4988 0.2463 0.9672; 0.3321 0.1675 0.2278; 0.4986 0.4041 0.2164; 0.5055 0.2433 0.4791; 0.3314 0.1654 0.7189; 0.3344 0.4954 0.9668; 0.4979 0.7551 0.9484; 0.4981 0.9296 0.2239; 0.5006 0.7581 0.4983; 0.5002 0.9259 0.7240; 0.8342 0.2463 0.9607; 0.6653 0.1606 0.2164; 0.6701 0.9992 0.4752; 0.8324 0.2448 0.4875; 0.6670 0.1617 0.7306; 0.8367 0.4148 0.7255; 0.6638 0.4983 0.9524; 0.8377 0.7517 0.9606; 0.8357 0.9218 0.2177; 0.6691 0.4981 0.4960; 0.8375 0.7538 0.4877; 0.6699 0.6694 0.7242; 0.8335 0.9201 0.7301", "Zn": "0.3334 0.0031 0.4742; 0.5035 0.4068 0.7311; 0.3311 0.6680 0.7271; 0.6661 0.9979 0.9731", "Zr": "0.3268 0.6705 0.2184; 0.3355 0.4927 0.4922; 0.8369 0.4125 0.2237; 0.6669 0.6725 0.2240", "N": "0.9999 0.0021 0.2231; 0.1616 0.2485 0.2220; 0.9974 0.1649 0.4762; 0.1521 0.4096 0.4748; 0.9984 0.0019 0.7248; 0.1636 0.2473 0.7261; 0.9990 0.1659 0.9718; 0.1635 0.4141 0.9741; 0.0138 0.5092 0.2229; 0.1549 0.7622 0.2233; 0.0004 0.6657 0.4791; 0.1577 0.9171 0.4754; 0.0009 0.5001 0.7270; 0.1569 0.7577 0.7234; 0.0015 0.6668 0.9690; 0.1650 0.9184 0.9723; 0.3302 0.0045 0.2104; 0.5013 0.2420 0.2228; 0.3314 0.1797 0.4726; 0.5161 0.4084 0.4612; 0.3311 0.0025 0.7365; 0.5008 0.2366 0.7238; 0.3315 0.1701 0.9745; 0.5014 0.4149 0.9848; 0.3323 0.4861 0.2186; 0.4976 0.7673 0.2238; 0.3329 0.6761 0.4705; 0.5062 0.9169 0.4769; 0.3248 0.4911 0.7315; 0.5091 0.7558 0.7234; 0.3319 0.6657 0.9740; 0.4916 0.9145 0.9709; 0.6692 0.9987 0.2370; 0.8339 0.2371 0.2236; 0.6707 0.1657 0.4750; 0.8358 0.4157 0.4813; 0.6704 0.9997 0.7114; 0.8346 0.2498 0.7249; 0.6684 0.1740 0.9722; 0.8354 0.4169 0.9682; 0.6559 0.4942 0.2235; 0.8456 0.7567 0.2245; 0.6676 0.6662 0.4811; 0.8359 0.9150 0.4751; 0.6761 0.5037 0.7254; 0.8350 0.7510 0.7240; 0.6670 0.6670 0.9670; 0.8426 0.9123 0.9728"}}, "run_times": ["one route's r²SCAN+rVV10 relaxations and elastic bands in our DFT code, with starts and steps from PET-MAD (96 atoms): 684 s on 8 vCPUs (AMD EPYC 9755).", "a search for paths with PET-MAD, and its r²SCAN+rVV10 saddles in our DFT code, 2 runs (96 atoms): 1,738 to 6,757 s each on 16 vCPUs (AMD EPYC 9755, Intel Xeon 6975P-C).", "r²SCAN+rVV10 single points in our DFT code, with a search for lower electronic states and Bader charges (96 atoms): 510 s on 8 vCPUs (AMD EPYC 9755).", "the phases, bands and saddle relaxed again in r²SCAN, in our DFT code, with steps from PET-MAD (96 atoms): 335 s on 8 vCPUs (AMD EPYC 9755).", "r²SCAN single points in our DFT code, with a search for lower electronic states (96 atoms): 183 s on 8 vCPUs (AMD EPYC 9755).", "the phases, bands and saddle relaxed again in PBEsol, in our DFT code, with steps from PET-MAD (96 atoms): 278 s on 8 vCPUs (AMD EPYC 9755).", "PBEsol single points in our DFT code, with a search for lower electronic states (96 atoms): 40 s on 8 vCPUs (AMD EPYC 9755).", "the phases, bands and saddle relaxed again in LDA, in our DFT code, with steps from PET-MAD (96 atoms): 367 s on 8 vCPUs (AMD EPYC 9755).", "LDA single points in our DFT code, with a search for lower electronic states (96 atoms): 44 s on 8 vCPUs (AMD EPYC 9755).", "HSE06 single points in our DFT code, with a search for lower electronic states (96 atoms): 25 s on one H100.", "r²SCAN+rVV10 single points in our DFT code, with a search for lower electronic states and Berry phases (96 atoms): 380 s on 8 vCPUs (AMD EPYC 9755).", "r²SCAN single points in our DFT code, with a search for lower electronic states and Berry phases (96 atoms): 438 s on 8 vCPUs (AMD EPYC 9755).", "PBEsol single points in our DFT code, with a search for lower electronic states and Berry phases (96 atoms): 87 s on 8 vCPUs (AMD EPYC 9755).", "LDA single points in our DFT code, with a search for lower electronic states and Berry phases (96 atoms): 96 s on 8 vCPUs (AMD EPYC 9755)."]}